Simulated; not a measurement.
{"formula": "C8H16Cl2O4Pu", "space_group": "P-1", "property": "orbital make-up of the electronic states", "method": {"name": "r²SCAN+rVV10, with Löwdin's projections of the states", "program": "our DFT code", "known_error": "In our tests on 61 crystals, our DFT code and VASP agreed within 0.05 eV on a centre and 1 point on a share nine times in ten, but another choice of orbitals often changes a share by 10 to 60% of itself, and typically moves a centre by 0.1 eV, or by 0.3 for an early metal's d and 0.7 for a metal's p."}, "notes": ["Our DFT code projects the states on free atoms' orbitals, made orthogonal by Löwdin's method, and our own script averages over energy, so counts and shares are approximate.", "A shell's centre is the mean energy of the middle 80% of its filled states, over all its element's atoms, and its marks are the means around their 10% and 90% points. Its count includes its share of the bonds, so a formally empty shell has one too.", "What a shell has below the lowest energy that is counted, as in the 2s bands of N, O and F, is left out, so its count can be short.", "Energies are from the valence-band top, and states are counted down to −12 eV. A shell may have gaps between its marks, so its centre is a mean and needn't be a level. Weight in a distant band can pull a mark far out, and the centre too.", "In reality the 5f states of Pu are much changed by spin–orbit coupling and by correlation, which are left out, so their figures are only a rough guide.", "The shares of the highest filled and the lowest empty state are means over any states that are degenerate with them. Those within 0.3 eV can differ, since a flatter band nearby can outweigh that state.", "The rest of the states lies in shells that aren't named, such as most elements' outer s, or in no orbital, as between the atoms. Most metals' empty p shells aren't projected on, so their neighbours' counts and shares take in part of that weight.", "The d shell of Pu is wide enough to take in part of the neighbours' states, so its weight in the filled states can be too high.", "The remaining notes are on the crystal's structure and ground state.", "A partly filled 5f shell has several states in r²SCAN, and a calculation can end in one that is up to 0.1 eV per atom above the lowest, with another gap and another ranking of the magnetic orders.", "r²SCAN puts the filled 5f levels of plutonium too high and the empty ones too low, so the real gap may be much wider than r²SCAN's.", "r²SCAN+rVV10 can choose the wrong magnetic order, or give one to a crystal that really has none."], "caution": "The crystal's structure or ground state is in some doubt; see the notes after the results.", "values": {"filled_shells": {"Pu 6d": {"electrons_per_atom": 1.6, "centre_eV": -3.37, "lower_mark_eV": -5.3, "upper_mark_eV": -1.4}, "Pu 5f": {"electrons_per_atom": 4.9, "centre_eV": -1.77, "lower_mark_eV": -3.3, "upper_mark_eV": -0.3}, "H 1s": {"electrons_per_atom": 0.7, "centre_eV": -4.44, "lower_mark_eV": -9.1, "upper_mark_eV": -1.4}, "C 2p": {"electrons_per_atom": 2.9, "centre_eV": -4.08, "lower_mark_eV": -7.9, "upper_mark_eV": -1.8}, "O 2p": {"electrons_per_atom": 4.2, "centre_eV": -3.47, "lower_mark_eV": -6.7, "upper_mark_eV": -0.7}, "Cl 3p": {"electrons_per_atom": 5.4, "centre_eV": -0.94, "lower_mark_eV": -2.3, "upper_mark_eV": -0.2}}, "shares_within_0.3_eV_of_the_valence_band_top_percent": {"Cl 3p": 48, "O 2p": 24, "Pu 5f": 13, "H 1s": 7, "C 2p": 6, "the rest": 2}, "shares_within_0.3_eV_of_the_conduction_band_bottom_percent": {"Pu 5f": 90, "Cl 3p": 5, "O 2p": 3, "the rest": 1}, "shares_of_the_highest_filled_state_percent": {"Cl 3p": 44, "O 2p": 22, "Pu 5f": 21, "H 1s": 5, "C 2p": 5, "the rest": 2}, "shares_of_the_lowest_empty_state_percent": {"Pu 5f": 90, "Cl 3p": 5, "O 2p": 3, "the rest": 1}, "other_spins_edge_below_the_valence_band_top_eV": 0.1, "other_spins_edge_above_the_conduction_band_bottom_eV": 0.26, "top_and_bottom_have_opposite_spins": false}, "structure": {"cell": {"a": 6.943, "b": 9.521, "c": 10.142, "alpha": 77.58, "beta": 79.01, "gamma": 80.23}, "sites": [["Pu", "2i", 0.1128, 0.3634, 0.1929], ["H", "2i", 0.0484, 0.1511, 0.6621], ["H", "2i", 0.0442, 0.1782, 0.8307], ["H", "2i", 0.098, 0.0446, 0.0684], ["H", "2i", 0.0693, 0.6109, 0.4185], ["H", "2i", 0.2159, 0.9878, 0.2165], ["H", "2i", 0.259, 0.4765, 0.4802], ["H", "2i", 0.2514, 0.8902, 0.6022], ["H", "2i", 0.2736, 0.7953, 0.3948], ["H", "2i", 0.3127, 0.9721, 0.8643], ["H", "2i", 0.3244, 0.7724, 0.7526], ["H", "2i", 0.3439, 0.3105, 0.7345], ["H", "2i", 0.3864, 0.0577, 0.6923], ["H", "2i", 0.4297, 0.5487, 0.7253], ["H", "2i", 0.4403, 0.6637, 0.4798], ["H", "2i", 0.4586, 0.7753, 0.1768], ["H", "2i", 0.4919, 0.4581, 0.8882], ["C", "2i", 0.0735, 0.0154, 0.1802], ["C", "2i", 0.0671, 0.0969, 0.7661], ["C", "2i", 0.2273, 0.5725, 0.4022], ["C", "2i", 0.2348, 0.8726, 0.7136], ["C", "2i", 0.27, 1.0039, 0.7625], ["C", "2i", 0.3603, 0.6886, 0.3931], ["C", "2i", 0.4805, 0.5434, 0.2207], ["C", "2i", 0.4968, 0.3147, 0.7433], ["O", "2i", 0.0271, 0.8562, 0.7675], ["O", "2i", 0.0943, 0.5675, 0.7025], ["O", "2i", 0.2746, 0.5282, 0.2706], ["O", "2i", 0.3194, 0.2927, 0.0891], ["Cl", "2i", 0.1199, 0.6297, 0.0072], ["Cl", "2i", 0.2634, 0.2037, 0.4089]], "relaxed_in": "r²SCAN+rVV10", "starting_structure": "a measured one from the Crystallography Open Database"}, "ground_state": {"method": "r²SCAN+rVV10", "program": "our DFT code", "energy_above_hull_meV_per_atom": 180, "magnetic_order": "ferromagnetic", "kind_of_order_is_decided_in_this_method": false}, "notes_on_the_results": {"notes": ["The remaining notes are on the crystal's structure and ground state.", "Its volume ends 5% smaller than in the measured structure from which it began. The calculation leaves out thermal and zero-point expansion.", "The ground state's moments on plutonium are the spins alone, without the orbital moments that spin–orbit coupling brings. The real moments on plutonium, and their order, may be quite different, or they may vanish.", "The magnetic order is undecided, since the lowest states are too close to rank with confidence."]}, "run_times": {"this_property": ["Our DFT code, r²SCAN+rVV10 single point with density of states (62 atoms, 36 k-points, 288-point k-mesh for the density of states, spin-polarised): 8.7 min on 16 vCPUs (AMD EPYC)."]}}